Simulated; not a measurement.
{"formula": "Ba4Zn2Ga", "space_group": "R-3m", "property": "magnetic ground state among collinear orders", "method": {"name": "r²SCAN", "program": "dft", "known_error": "On metals with no moment on V to Ni or in an f shell in our tests, it told rightly whether a magnet has a net moment or is an antiferromagnet in 4 of 7, gave moments to 7 of 18 that have no magnetic order, and made weak magnets' moments several times too large. Its competing phases and elements may have used any of our builds. Put on one zero, their energies agreed within 0.13 meV per atom in nine of ten, but about one magnetic run in fifty ended in another state."}, "notes": ["The moments are spins alone, and a site's is that within a sphere whose radius is about 0.4 of its atom's shortest bond.", "A label such as Ba1 counts that element's sites, in the structure's order.", "The polarisation is averaged over about 0.1 eV."], "caution": "Some of these results are doubtful; see the notes after them.", "structure": {"cell": {"a": 5.79, "c": 28.268}, "sites": [["Ba", "6c", 0, 0, 0.1218], ["Ba", "6c", 0, 0, 0.3728], ["Zn", "6c", 0, 0, 0.2506], ["Ga", "3a", 0, 0, 0]], "relaxed_in": "r²SCAN", "starting_structure": "a calculated one from the Alexandria database"}, "values": {"magnetic_order": "ferromagnetic", "kind_of_order_is_decided_in_this_method": false, "net_moment_μB_per_formula_unit": 0.61, "magnetisation_T": 0.026, "site_moments_μB": {"Ba1": 0.05, "Zn": 0.16, "Ga": -0.19}, "spin_polarisation_at_fermi_level_percent": 28, "list_of_orders": [{"order": "parallel spins", "energy_meV_per_magnetic_atom": 0}, {"order": "no moments", "energy_meV_per_magnetic_atom": 9.2}]}, "ground_state": {"method": "r²SCAN", "program": "dft", "energy_above_hull_meV_per_atom": 65}, "notes_on_the_results": {"notes": ["By their coarse meshes of k-points, the list's energies can be several meV off.", "The magnetic order is undecided, since the lowest states are too close to rank with confidence. One of them has no moments, and the values are for another. DFT often gives a metal weak moments that the real one lacks, so this one's may not be real.", "This is the lowest state found from nine collinear starts. The list's distances and energies, per Zn, are from rougher runs with fewer k-points, on the structure relaxed from parallel spins. With the two compared states relaxed and with the full k-points, the best other state lies 2.8 meV per Zn higher."]}}